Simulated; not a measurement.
{"material": "amorphous SiO₂/largely crystalline HfO₂ with an oxide layer of 50% Ba and 50% Te", "family": "dipole layers between amorphous silica and largely crystalline hafnia", "design": {"dopant": "Te", "codopant": "Ba", "share": 50}, "added_cations_1e14_per_cm2": {"Ba": 3.63, "Te": 3.63}, "method": "Learned potentials made this structure. NEP89 quenched the two films, and PET-MAD relaxed them, and then, with every mass set to 25 u, melted the middle of the stack at 5000 K, held it at 3200 K for 4.5 ps, cooled it to 1400 K in 9 ps and then to 100 K, and relaxed it. r²SCAN at 500 eV (PAW, Γ point, dipole correction) then relaxed it for up to 12 steps, towards 0.12 eV/Å. Atoms tagged 0 stayed where the potentials put them, and those tagged 2 moved as one body. The undoped stacks' and crystalline oxides' values were calculated beforehand in the DFT code, with the same PAW files. A threshold shift is the vacuum step of a blank, which is the same stack with a layer of HfO₂, less this stack's.", "check_against_measurements": "This method missed its check: for six elements, differences between mean shifts were 0.32 V off, where 0.25 was allowed and predicting no change gives 0.44. That supports a large change's direction, and not its size. The other quantities are unchecked. No measured shift was compared for Ba. No measured shift was compared for Te.", "limits": "There is no silicon channel, gate metal or fixed charge, and the layer was put at the interface by hand. The potentials have no explicit long-range electrostatics. PET-MAD's energies favour large dipoles more than r²SCAN's do, so it probably exaggerates differences between layers. The slab's free faces can set its gap. The melt's height is fixed by an assumed volume for each oxide, which the added thickness mostly repeats.", "note": "This is one small glass. Its step scatters from glass to glass by 0.6 to 1.2 V, depending on the layer, so only the mean of many is a prediction. A state's shares are as the DFT code divides it among the atoms, and another division would give other shares.", "zero_of_the_shifts": "The blank only adds HfO₂ to HfO₂, which should shift nothing, yet its vacuum step lies 0.26 ± 0.05 V from that of the stack with no layer, for an unknown cause. So the zero of these shifts is unsure by about that much, and those from the blank were mostly more negative than the measured ones.", "threshold_shift_of_all_cells_V": {"mean": -1.042, "standard_error": 0.08, "cells": 127, "mean_from_the_stack_with_no_layer": -0.766}, "r2SCAN": {"vacuum_step_hafnia_less_silica_eV": 0.325, "slab_gap_eV": 2.742, "highest_filled_state_shares": {"Si": 0.0, "O": 0.95, "Hf": 0.05, "Ba": 0.0, "Te": 0.0}, "lowest_empty_state_shares": {"Si": 0.04, "O": 0.45, "Hf": 0.01, "Ba": 0.01, "Te": 0.49}, "threshold_shift_V": -2.3, "largest_force_left_eV_per_angstrom": 0.1, "dopants": {"Ba": {"effective_coordination_number": 6.04, "oxygen_bond_angstrom": 2.727, "share_of_its_oxygens_on_Si": 0.64, "share_of_its_oxygens_on_Hf": 0.41}, "Te": {"effective_coordination_number": 3.52, "oxygen_bond_angstrom": 1.966, "share_of_its_oxygens_on_Si": 0.5, "share_of_its_oxygens_on_Hf": 0.5}}, "Si_O_Si_bridges": 38, "oxygens_on_one_Si": 21, "O_O_bonds": 0}, "structure_from_the_learned_potentials": {"cell_angstrom": [10.5, 10.5, 30.0], "elements": "Si Si O O O Si O Si Si O O Si O O Si O O O O O O Si O O Si Si Si Si O O O Si O O O O Si O Si O O O O O Si O O O Si O O Si O Si O O Si O O O Si O Si O O O O O Si O Si O O O O Hf O Hf O Hf O O Hf O Hf Hf O O Hf O O O Hf O Hf O Hf O O O Hf O Hf O Hf Hf O Hf O O O O O O O O O O O O Hf O O O O Hf Hf O O Hf O O O Hf Hf Hf O Hf O O Hf O O O O Ba O Ba O Ba O O O Te O O Te Te O Te O O O Ba", "tags": "01101100010001111011011010111101100111011111110010010011101000001100010021211111222212222112121221111122111221211121212122121212122221222111221111111111111111111111", "positions_angstrom": [[5.265, 9.789, 6.299], [7.485, 5.771, 9.358], [2.336, 7.004, 13.24], [4.364, 3.748, 6.704], [2.428, 2.141, 13.258], [2.417, 6.075, 11.942], [2.082, 4.79, 7.355], [4.171, 7.804, 8.313], [0.012, 1.104, 7.026], [5.515, 7.87, 12.417], [4.382, 6.175, 8.032], [0.307, 8.926, 6.035], [2.952, 1.602, 7.509], [5.035, 2.721, 16.506], [0.315, 7.954, 10.833], [8.844, 2.366, 13.482], [6.155, 5.248, 12.448], [5.263, 8.869, 7.677], [9.791, 2.618, 11.057], [1.319, 9.114, 14.44], [6.665, 4.502, 8.825], [5.528, 6.445, 11.621], [1.806, 2.926, 9.271], [0.81, 10.486, 6.138], [7.774, 0.42, 17.374], [8.231, 9.89, 6.272], [2.927, 9.54, 10.574], [4.465, 7.043, 16.187], [3.916, 6.085, 11.275], [3.302, 9.857, 12.105], [0.596, 0.721, 8.524], [9.309, 3.609, 9.793], [0.272, 6.814, 15.075], [3.448, 6.298, 5.663], [4.139, 8.991, 5.373], [10.095, 8.124, 12.313], [6.161, 8.389, 13.812], [8.353, 2.687, 8.839], [2.056, 1.378, 8.842], [1.179, 6.568, 10.945], [9.543, 8.02, 9.839], [0.181, 9.916, 19.164], [8.57, 4.983, 10.394], [2.11, 4.524, 12.318], [9.532, 1.502, 12.255], [3.182, 4.184, 14.705], [1.498, 8.148, 5.244], [10.365, 4.466, 8.831], [1.634, 7.503, 14.645], [6.758, 9.815, 5.613], [2.825, 8.132, 7.454], [6.755, 2.933, 9.302], [8.307, 6.558, 8.124], [2.994, 7.885, 5.846], [3.845, 8.419, 9.809], [2.949, 0.528, 9.876], [1.994, 3.627, 13.721], [8.932, 0.849, 6.663], [0.306, 0.657, 12.875], [9.318, 9.075, 5.345], [3.603, 5.219, 6.924], [0.397, 2.699, 6.916], [4.455, 2.186, 7.311], [5.073, 0.924, 6.474], [6.751, 2.607, 10.833], [8.569, 0.123, 12.069], [5.297, 2.321, 8.71], [10.45, 8.149, 7.453], [1.056, 3.74, 8.024], [4.663, 5.471, 16.483], [9.045, 8.014, 8.282], [8.076, 9.159, 7.704], [2.059, 5.713, 24.697], [0.388, 2.128, 19.06], [9.054, 5.713, 24.693], [7.379, 5.995, 20.445], [4.695, 7.83, 17.563], [3.693, 6.006, 20.684], [2.911, 7.392, 15.71], [7.372, 0.764, 20.692], [9.048, 2.904, 24.753], [2.053, 0.463, 24.703], [0.306, 1.755, 24.331], [0.31, 0.501, 22.747], [2.33, 0.163, 13.633], [9.061, 9.592, 23.233], [9.059, 0.464, 24.704], [0.305, 3.227, 22.944], [3.807, 7.003, 24.329], [8.74, 9.606, 17.334], [5.55, 4.557, 20.901], [5.556, 8.153, 24.756], [9.168, 3.29, 19.448], [5.552, 0.462, 24.689], [9.059, 8.734, 19.352], [7.314, 0.496, 22.747], [2.057, 4.34, 23.226], [8.56, 4.068, 15.587], [9.018, 7.175, 20.874], [9.07, 4.619, 21.074], [5.367, 0.847, 15.401], [3.951, 9.856, 19.1], [9.052, 4.338, 23.227], [7.292, 5.749, 22.747], [0.253, 6.123, 20.469], [3.746, 0.58, 20.628], [7.25, 9.88, 19.293], [5.55, 4.343, 23.23], [2.059, 2.905, 24.754], [5.696, 1.93, 20.494], [2.057, 8.155, 24.755], [3.678, 2.194, 19.092], [5.323, 2.322, 13.998], [5.538, 9.906, 21.129], [7.311, 8.473, 22.944], [7.726, 4.673, 18.932], [5.552, 5.711, 24.708], [9.04, 1.944, 20.928], [3.794, 0.494, 22.742], [3.508, 0.249, 15.186], [5.557, 9.584, 23.226], [5.549, 2.903, 24.754], [9.053, 9.894, 21.122], [3.808, 8.47, 22.936], [7.37, 7.391, 18.907], [3.802, 1.754, 24.323], [1.963, 3.319, 19.586], [3.804, 3.217, 22.928], [2.007, 4.621, 21.139], [7.306, 7.002, 24.331], [0.31, 8.473, 22.934], [0.311, 5.75, 22.742], [7.299, 3.223, 22.934], [0.373, 0.672, 20.644], [0.309, 7.007, 24.325], [2.058, 9.591, 23.228], [3.811, 5.746, 22.745], [5.606, 8.706, 19.177], [6.185, 0.088, 17.098], [5.353, 7.132, 20.452], [7.302, 1.757, 24.325], [9.062, 8.153, 24.756], [2.101, 7.05, 20.262], [0.492, 3.748, 14.254], [0.307, 4.6, 19.099], [8.765, 6.419, 16.842], [6.057, 9.947, 14.094], [4.505, 2.922, 11.638], [3.644, 4.683, 19.125], [8.778, 5.247, 13.087], [1.358, 9.118, 10.5], [8.028, 1.645, 18.521], [2.078, 9.937, 21.128], [5.102, 4.013, 15.139], [7.812, 8.044, 13.643], [2.063, 1.914, 20.972], [9.273, 9.402, 13.464], [9.489, 2.497, 15.331], [5.574, 7.488, 15.042], [5.24, 3.386, 19.21], [6.456, 6.7, 10.23], [7.997, 1.27, 15.868], [10.318, 7.232, 18.724], [1.98, 8.638, 18.023]]}, "structure_after_r2SCAN": {"cell_angstrom": [10.5, 10.5, 30.0], "elements": "Si Si O O O Si O Si Si O O Si O O Si O O O O O O Si O O Si Si Si Si O O O Si O O O O Si O Si O O O O O Si O O O Si O O Si O Si O O Si O O O Si O Si O O O O O Si O Si O O O O Hf O Hf O Hf O O Hf O Hf Hf O O Hf O O O Hf O Hf O Hf O O O Hf O Hf O Hf Hf O Hf O O O O O O O O O O O O Hf O O O O Hf Hf O O Hf O O O Hf Hf Hf O Hf O O Hf O O O O Ba O Ba O Ba O O O Te O O Te Te O Te O O O Ba", "tags": "01101100010001111011011010111101100111011111110010010011101000001100010021211111222212222112121221111122111221211121212122121212122221222111221111111111111111111111", "positions_angstrom": [[5.265, 9.789, 6.299], [7.463, 5.79, 9.348], [2.316, 7.232, 13.121], [4.364, 3.748, 6.704], [2.47, 2.357, 13.088], [2.39, 6.238, 11.872], [2.082, 4.79, 7.355], [4.171, 7.804, 8.313], [0.012, 1.104, 7.026], [5.568, 8.07, 12.274], [4.382, 6.175, 8.032], [0.307, 8.926, 6.035], [2.952, 1.602, 7.509], [4.97, 3.037, 16.317], [0.301, 8.102, 10.806], [8.838, 2.639, 13.428], [6.203, 5.432, 12.399], [5.263, 8.869, 7.677], [9.806, 2.695, 11.022], [1.306, 9.339, 14.358], [6.665, 4.502, 8.825], [5.543, 6.603, 11.574], [1.815, 2.93, 9.259], [0.81, 10.486, 6.138], [7.576, 0.927, 17.284], [8.231, 9.89, 6.272], [2.945, 9.598, 10.572], [4.353, 7.363, 16.085], [3.921, 6.192, 11.272], [3.313, 9.937, 12.094], [0.596, 0.721, 8.524], [9.285, 3.657, 9.789], [0.146, 7.065, 14.784], [3.448, 6.298, 5.663], [4.139, 8.991, 5.373], [10.057, 8.306, 12.261], [6.114, 8.656, 13.694], [8.351, 2.712, 8.825], [2.056, 1.378, 8.842], [1.173, 6.724, 10.851], [9.521, 8.111, 9.825], [0.111, 10.656, 18.853], [8.554, 5.037, 10.378], [1.966, 4.723, 12.237], [9.501, 1.675, 12.28], [3.264, 4.482, 14.46], [1.498, 8.148, 5.244], [10.365, 4.466, 8.831], [1.574, 7.718, 14.506], [6.758, 9.815, 5.613], [2.825, 8.132, 7.454], [6.76, 2.928, 9.3], [8.307, 6.558, 8.124], [2.994, 7.885, 5.846], [3.82, 8.445, 9.793], [2.996, 0.561, 9.844], [2.006, 3.811, 13.64], [8.932, 0.849, 6.663], [0.29, 0.871, 12.907], [9.318, 9.075, 5.345], [3.603, 5.219, 6.924], [0.397, 2.699, 6.916], [4.455, 2.186, 7.311], [5.073, 0.924, 6.474], [6.749, 2.616, 10.829], [8.56, 0.282, 12.132], [5.297, 2.321, 8.71], [10.45, 8.149, 7.453], [1.056, 3.74, 8.024], [4.663, 5.806, 16.371], [9.045, 8.014, 8.282], [8.076, 9.159, 7.704], [1.934, 6.534, 24.365], [0.25, 2.887, 18.732], [8.929, 6.534, 24.362], [7.254, 6.781, 20.144], [4.526, 8.3, 17.375], [3.579, 6.817, 20.356], [2.769, 7.56, 15.625], [7.262, 1.554, 20.383], [8.922, 3.724, 24.421], [1.928, 1.283, 24.371], [0.18, 2.575, 23.999], [0.184, 1.322, 22.415], [2.312, 0.392, 13.519], [8.936, 10.413, 22.902], [8.934, 1.285, 24.373], [0.179, 4.048, 22.613], [3.681, 7.824, 23.997], [8.685, 10.241, 17.041], [5.431, 5.352, 20.564], [5.431, 8.974, 24.424], [9.04, 4.06, 19.133], [5.427, 1.283, 24.358], [9.011, 9.456, 19.053], [7.189, 1.316, 22.415], [1.932, 5.161, 22.894], [8.56, 4.428, 15.496], [8.922, 7.946, 20.562], [8.949, 5.407, 20.741], [5.347, 1.185, 15.185], [3.829, 10.598, 18.757], [8.926, 5.159, 22.895], [7.167, 6.57, 22.415], [0.158, 6.875, 20.156], [3.622, 1.346, 20.287], [7.207, 10.671, 18.93], [5.424, 5.163, 22.898], [1.934, 3.726, 24.422], [5.591, 2.733, 20.162], [1.931, 8.976, 24.423], [3.552, 2.968, 18.796], [5.35, 2.68, 13.824], [5.451, 10.701, 20.755], [7.186, 9.294, 22.612], [7.596, 5.442, 18.621], [5.426, 6.532, 24.376], [8.905, 2.745, 20.618], [3.669, 1.314, 22.41], [3.468, 0.558, 15.062], [5.432, 10.405, 22.894], [5.424, 3.724, 24.422], [8.931, 10.687, 20.787], [3.682, 9.29, 22.604], [7.271, 8.162, 18.599], [3.676, 2.574, 23.991], [1.832, 4.095, 19.269], [3.678, 4.038, 22.596], [1.857, 5.431, 20.802], [7.18, 7.823, 23.999], [0.184, 9.294, 22.602], [0.186, 6.571, 22.41], [7.174, 4.044, 22.603], [0.253, 1.448, 20.312], [0.184, 7.827, 23.993], [1.933, 10.412, 22.896], [3.685, 6.567, 22.413], [5.496, 9.475, 18.801], [6.021, 0.389, 16.927], [5.248, 7.925, 20.137], [7.177, 2.577, 23.993], [8.936, 8.974, 24.425], [1.986, 7.847, 19.926], [0.572, 3.866, 14.327], [0.165, 5.359, 18.769], [8.615, 6.979, 16.639], [5.993, 10.224, 13.911], [4.509, 3.249, 11.539], [3.503, 5.445, 18.841], [8.976, 5.511, 13.091], [1.351, 9.261, 10.487], [7.884, 2.351, 18.195], [1.967, 10.734, 20.792], [5.143, 4.343, 14.999], [7.774, 8.288, 13.669], [1.925, 2.708, 20.652], [9.296, 9.559, 13.482], [9.303, 2.758, 15.328], [5.422, 7.805, 14.895], [5.108, 4.17, 18.895], [6.411, 6.77, 10.13], [7.658, 1.734, 15.685], [10.221, 7.956, 18.386], [1.889, 9.372, 17.652]]}, "run_times": ["melt and quench of 2 cells with the learned potential PET-MAD, 64 runs (164 atoms): 2,436 to 5,922 s each on 4 vCPUs (AMD EPYC, Intel Xeon).", "r²SCAN relaxation, 127 runs (164 atoms): 134 to 1,048 s each on 16 vCPUs (AMD EPYC, Intel Xeon).", "HSE06 single point, 4 runs (164 atoms): 400 to 877 s each on 16 vCPUs (AMD EPYC, Intel Xeon)."]}